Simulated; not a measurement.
{"series": "Core levels after adsorption of the methylaluminium chlorides on amorphous HfO₂ with 6.7 OH per nm²", "what_changes": "the number of Cl", "about": "These values are gathered from the members' own records, and the series may have further members that aren't given here. A pair of members is compared in the methods that have both. The methods disagree on it if two put it in opposite orders, each by more than any stated margin, and it's otherwise too close to tell if one is within that margin. Signs are counted likewise. A percentage is null where the mean size is within the margin. Agreement between methods doesn't show that they're right.", "quantities": [{"quantity": "Al 2p3/2 binding energy from the clean face's vacuum level, in eV", "methods_and_checks": ["Plane-wave PAW DFT in VASP 6.6.1, as the difference of total energies with and without a core hole, corrected on a surface for the hole's periodic images. Each functional takes the same structure, which r²SCAN+rVV10 in our DFT code relaxed, mostly from a learned potential's proposal. Each element's binding energies are tied to one measured line, so the functionals' agreement on their size shows little, and it's their changes between members that test them. The runs have a frozen core, and on our test molecules r²SCAN's 2p shifts of Al, Si, P and S were on average 6 to 7% larger than all-electron PySCF's, by up to 0.6 eV, and some metals' were off by as large a share or more. A small shift whose initial- and final-state parts nearly cancel can be off by a larger one. A member with unlike atoms of an element gives the sort that its note names. Unless the quantity names an element, that atom can be of another element from one member to the next, as the one that binds comes first. Outside metals each face has its own zero, its vacuum level, so a change of binding energy between faces includes that of their potentials, and spectra wouldn't show it as it stands. Members can differ in their site and coverage, and their own records have the known errors."], "members": [{"member": "AlMe3", "note": "2p3/2 of Al in AlMe3, bonded to 3 C, and to O of the surface; its sort is unchecked against measurements", "r²SCAN": 77.16, "HSE06": 77.14, "PBEsol": 77.06}, {"member": "AlMe2Cl", "note": "2p3/2 of Al in AlMe2Cl, bonded to 2 C and Cl, and to O of the surface; its sort is unchecked against measurements", "r²SCAN": 77.48, "HSE06": 77.43, "PBEsol": 77.34}, {"member": "AlMeCl2", "note": "2p3/2 of Al in AlMeCl2, bonded to C and 2 Cl, and to 2 O of the surface; its own record has a doubt; its sort is unchecked against measurements", "r²SCAN": 78.55, "HSE06": 78.55, "PBEsol": 78.35}, {"member": "AlCl3", "note": "2p3/2 of Al in AlCl3, bonded to 3 Cl, and to O of the surface; its sort is unchecked against measurements", "r²SCAN": 79.52, "HSE06": 79.5, "PBEsol": 79.25}], "agreement": {"margin": 0.1, "all methods": {"on_each_member's_sign": {"agree": 4, "disagree": 0}, "on_each_pair's_order": {"agree": 6, "disagree": 0}}, "HSE06 against r²SCAN": {"on_each_member's_sign": {"agree": 4, "disagree": 0}, "on_each_pair's_order": {"agree": 6, "disagree": 0}, "mean_difference": -0.0225, "mean_absolute_difference_as_percent_of_the_mean_size": 0.0, "mean_absolute_difference_in_changes_between_members_as_percent_of_their_mean_size": 1.8}, "PBEsol against r²SCAN": {"on_each_member's_sign": {"agree": 4, "disagree": 0}, "on_each_pair's_order": {"agree": 6, "disagree": 0}, "mean_difference": -0.177, "mean_absolute_difference_as_percent_of_the_mean_size": 0.2, "mean_absolute_difference_in_changes_between_members_as_percent_of_their_mean_size": 7.0}}}, {"quantity": "shift of the named atom's line from the free molecule's, in eV", "methods_and_checks": ["Plane-wave PAW DFT in VASP 6.6.1, as the difference of total energies with and without a core hole, corrected on a surface for the hole's periodic images. Each functional takes the same structure, which r²SCAN+rVV10 in our DFT code relaxed, mostly from a learned potential's proposal. Each element's binding energies are tied to one measured line, so the functionals' agreement on their size shows little, and it's their changes between members that test them. The runs have a frozen core, and on our test molecules r²SCAN's 2p shifts of Al, Si, P and S were on average 6 to 7% larger than all-electron PySCF's, by up to 0.6 eV, and some metals' were off by as large a share or more. A small shift whose initial- and final-state parts nearly cancel can be off by a larger one. A member with unlike atoms of an element gives the sort that its note names. Unless the quantity names an element, that atom can be of another element from one member to the next, as the one that binds comes first. Outside metals each face has its own zero, its vacuum level, so a change of binding energy between faces includes that of their potentials, and spectra wouldn't show it as it stands. Members can differ in their site and coverage, and their own records have the known errors."], "members": [{"member": "AlMe3", "note": "2p3/2 of Al in AlMe3, bonded to 3 C, and to O of the surface; counted from free AlMe3's Al bonded to 3 C; its sort is unchecked against measurements", "r²SCAN": -2.18, "HSE06": -2.16, "PBEsol": -2.26}, {"member": "AlMe2Cl", "note": "2p3/2 of Al in AlMe2Cl, bonded to 2 C and Cl, and to O of the surface; counted from free AlMe2Cl's Al bonded to 2 C and Cl; its sort is unchecked against measurements", "r²SCAN": -2.98, "HSE06": -3.0, "PBEsol": -3.02}, {"member": "AlMeCl2", "note": "2p3/2 of Al in AlMeCl2, bonded to C and 2 Cl, and to 2 O of the surface; counted from free AlMeCl2's Al bonded to C and 2 Cl; its own record has a doubt; its sort is unchecked against measurements", "r²SCAN": -2.99, "HSE06": -2.99, "PBEsol": -3.04}, {"member": "AlCl3", "note": "2p3/2 of Al in AlCl3, bonded to 3 Cl, and to O of the surface; counted from free AlCl3's Al bonded to 3 Cl; its sort is unchecked against measurements", "r²SCAN": -3.12, "HSE06": -3.14, "PBEsol": -3.16}], "agreement": {"margin": 0.1, "all methods": {"on_each_member's_sign": {"agree": 4, "disagree": 0}, "on_each_pair's_order": {"agree": 5, "disagree": 0, "too_close_to_tell": 1}}, "HSE06 against r²SCAN": {"on_each_member's_sign": {"agree": 4, "disagree": 0}, "on_each_pair's_order": {"agree": 5, "disagree": 0, "too_close_to_tell": 1}, "mean_difference": -0.005, "mean_absolute_difference_as_percent_of_the_mean_size": 0.5, "mean_absolute_difference_in_changes_between_members_as_percent_of_their_mean_size": 4.9}, "PBEsol against r²SCAN": {"on_each_member's_sign": {"agree": 4, "disagree": 0}, "on_each_pair's_order": {"agree": 5, "disagree": 0, "too_close_to_tell": 1}, "mean_difference": -0.0525, "mean_absolute_difference_as_percent_of_the_mean_size": 1.9, "mean_absolute_difference_in_changes_between_members_as_percent_of_their_mean_size": 4.6}}}, {"quantity": "C 1s binding energy from the clean face's vacuum level, in eV", "methods_and_checks": ["Plane-wave PAW DFT in VASP 6.6.1, as the difference of total energies with and without a core hole, corrected on a surface for the hole's periodic images. Each functional takes the same structure, which r²SCAN+rVV10 in our DFT code relaxed, mostly from a learned potential's proposal. Each element's binding energies are tied to one measured line, so the functionals' agreement on their size shows little, and it's their changes between members that test them. The runs have a frozen core, and on our test molecules r²SCAN's 2p shifts of Al, Si, P and S were on average 6 to 7% larger than all-electron PySCF's, by up to 0.6 eV, and some metals' were off by as large a share or more. A small shift whose initial- and final-state parts nearly cancel can be off by a larger one. A member with unlike atoms of an element gives the sort that its note names. Unless the quantity names an element, that atom can be of another element from one member to the next, as the one that binds comes first. Outside metals each face has its own zero, its vacuum level, so a change of binding energy between faces includes that of their potentials, and spectra wouldn't show it as it stands. Members can differ in their site and coverage, and their own records have the known errors."], "members": [{"member": "AlMe3", "note": "1s of C in AlMe3, bonded to 3 H and Al, and to Hf of the surface; its sort is unchecked against measurements", "r²SCAN": 288.35, "HSE06": 288.43, "PBEsol": 288.4}, {"member": "AlMe2Cl", "note": "1s of C in AlMe2Cl, bonded to 3 H and Al; the mean of 1 at 287.45 and 1 at 287.54 in r²SCAN; its sort is unchecked against measurements", "r²SCAN": 287.49, "HSE06": 287.54, "PBEsol": 287.56}, {"member": "AlMeCl2", "note": "1s of C in AlMeCl2, bonded to 3 H and Al; its own record has a doubt; its sort is unchecked against measurements", "r²SCAN": 287.51, "HSE06": 287.59, "PBEsol": 287.62}], "agreement": {"margin": 0.1, "all methods": {"on_each_member's_sign": {"agree": 3, "disagree": 0}, "on_each_pair's_order": {"agree": 2, "disagree": 0, "too_close_to_tell": 1}}, "HSE06 against r²SCAN": {"on_each_member's_sign": {"agree": 3, "disagree": 0}, "on_each_pair's_order": {"agree": 2, "disagree": 0, "too_close_to_tell": 1}, "mean_difference": 0.07, "mean_absolute_difference_as_percent_of_the_mean_size": 0.0, "mean_absolute_difference_in_changes_between_members_as_percent_of_their_mean_size": 3.5}, "PBEsol against r²SCAN": {"on_each_member's_sign": {"agree": 3, "disagree": 0}, "on_each_pair's_order": {"agree": 2, "disagree": 0, "too_close_to_tell": 1}, "mean_difference": 0.0767, "mean_absolute_difference_as_percent_of_the_mean_size": 0.0, "mean_absolute_difference_in_changes_between_members_as_percent_of_their_mean_size": 7.0}}}, {"quantity": "shift from the substrate's own line, of a surface atom that the species has changed, in eV", "methods_and_checks": ["Plane-wave PAW DFT in VASP 6.6.1, as the difference of total energies with and without a core hole, corrected on a surface for the hole's periodic images. Each functional takes the same structure, which r²SCAN+rVV10 in our DFT code relaxed, mostly from a learned potential's proposal. Each element's binding energies are tied to one measured line, so the functionals' agreement on their size shows little, and it's their changes between members that test them. The runs have a frozen core, and on our test molecules r²SCAN's 2p shifts of Al, Si, P and S were on average 6 to 7% larger than all-electron PySCF's, by up to 0.6 eV, and some metals' were off by as large a share or more. A small shift whose initial- and final-state parts nearly cancel can be off by a larger one. A member with unlike atoms of an element gives the sort that its note names. Unless the quantity names an element, that atom can be of another element from one member to the next, as the one that binds comes first. Outside metals each face has its own zero, its vacuum level, so a change of binding energy between faces includes that of their potentials, and spectra wouldn't show it as it stands. Members can differ in their site and coverage, and their own records have the known errors."], "members": [{"member": "AlMe3", "note": "4f7/2 of surface Hf bonded to 6 O, and to C of the species; its sort is unchecked against measurements", "r²SCAN": 0.87, "HSE06": 0.93, "PBEsol": 0.76}, {"member": "AlMe2Cl", "note": "1s of surface O bonded to H and Hf, and to Al of the species; its sort is unchecked against measurements", "r²SCAN": 1.82, "HSE06": 1.8, "PBEsol": 1.62}, {"member": "AlMeCl2", "note": "4f7/2 of surface Hf bonded to 6 O, and to Cl of the species; its own record has a doubt; its sort is unchecked against measurements", "r²SCAN": 0.5, "HSE06": 0.53, "PBEsol": 0.44}, {"member": "AlCl3", "note": "4f7/2 of surface Hf bonded to 6 O, and to Cl of the species; its sort is unchecked against measurements", "r²SCAN": 0.33, "HSE06": 0.35, "PBEsol": 0.31}], "agreement": {"margin": 0.1, "all methods": {"on_each_member's_sign": {"agree": 4, "disagree": 0}, "on_each_pair's_order": {"agree": 6, "disagree": 0}}, "HSE06 against r²SCAN": {"on_each_member's_sign": {"agree": 4, "disagree": 0}, "on_each_pair's_order": {"agree": 6, "disagree": 0}, "mean_difference": 0.0225, "mean_absolute_difference_as_percent_of_the_mean_size": 3.7, "mean_absolute_difference_in_changes_between_members_as_percent_of_their_mean_size": 5.2}, "PBEsol against r²SCAN": {"on_each_member's_sign": {"agree": 4, "disagree": 0}, "on_each_pair's_order": {"agree": 6, "disagree": 0}, "mean_difference": -0.0975, "mean_absolute_difference_as_percent_of_the_mean_size": 11.1, "mean_absolute_difference_in_changes_between_members_as_percent_of_their_mean_size": 12.2}}}, {"quantity": "Cl 2p3/2 binding energy from the clean face's vacuum level, in eV", "methods_and_checks": ["Plane-wave PAW DFT in VASP 6.6.1, as the difference of total energies with and without a core hole, corrected on a surface for the hole's periodic images. Each functional takes the same structure, which r²SCAN+rVV10 in our DFT code relaxed, mostly from a learned potential's proposal. Each element's binding energies are tied to one measured line, so the functionals' agreement on their size shows little, and it's their changes between members that test them. The runs have a frozen core, and on our test molecules r²SCAN's 2p shifts of Al, Si, P and S were on average 6 to 7% larger than all-electron PySCF's, by up to 0.6 eV, and some metals' were off by as large a share or more. A small shift whose initial- and final-state parts nearly cancel can be off by a larger one. A member with unlike atoms of an element gives the sort that its note names. Unless the quantity names an element, that atom can be of another element from one member to the next, as the one that binds comes first. Outside metals each face has its own zero, its vacuum level, so a change of binding energy between faces includes that of their potentials, and spectra wouldn't show it as it stands. Members can differ in their site and coverage, and their own records have the known errors."], "members": [{"member": "AlMe2Cl", "note": "2p3/2 of Cl in AlMe2Cl, bonded to Al; its sort is unchecked against measurements", "r²SCAN": 203.16, "HSE06": 203.13, "PBEsol": 203.17}, {"member": "AlMeCl2", "note": "2p3/2 of Cl in AlMeCl2, bonded to Al, and to Hf of the surface; its own record has a doubt; its sort is unchecked against measurements", "r²SCAN": 202.5, "HSE06": 202.51, "PBEsol": 202.54}, {"member": "AlCl3", "note": "2p3/2 of Cl in AlCl3, bonded to Al, and to Hf of the surface; its sort is unchecked against measurements", "r²SCAN": 203.77, "HSE06": 203.77, "PBEsol": 203.72}], "agreement": {"margin": 0.1, "all methods": {"on_each_member's_sign": {"agree": 3, "disagree": 0}, "on_each_pair's_order": {"agree": 3, "disagree": 0}}, "HSE06 against r²SCAN": {"on_each_member's_sign": {"agree": 3, "disagree": 0}, "on_each_pair's_order": {"agree": 3, "disagree": 0}, "mean_difference": -0.00667, "mean_absolute_difference_as_percent_of_the_mean_size": 0.0, "mean_absolute_difference_in_changes_between_members_as_percent_of_their_mean_size": 3.1}, "PBEsol against r²SCAN": {"on_each_member's_sign": {"agree": 3, "disagree": 0}, "on_each_pair's_order": {"agree": 3, "disagree": 0}, "mean_difference": 0.0, "mean_absolute_difference_as_percent_of_the_mean_size": 0.0, "mean_absolute_difference_in_changes_between_members_as_percent_of_their_mean_size": 7.1}}}]}